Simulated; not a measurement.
{"formula": "LiTlMgF6", "space_group": "P4_2nm", "property": "relaxed structure and formation energy", "method": {"name": "r²SCAN", "program": "our DFT code", "known_error": "On oxides and halides in our tests, it missed measured formation enthalpies by 0.07 eV per atom and volumes by 1% on average. Its competing phases and elements may have used any of our builds. Put on one zero, their energies agreed within 0.13 meV per atom in nine of ten, but about one magnetic run in fifty ended in another state."}, "notes": ["A learned potential took the relaxation's first steps, and DFT finished it. No distortion of lower symmetry was looked for, except any that an order of spins or orbitals brings, so the crystal may be unstable against one.", "The values with spin–orbit coupling rest on a further run, with no atom moved. All the others leave it out. In our tests on six compounds, our DFT code and VASP differed by 0.01 eV per atom on average in the coupling's effect on the formation energy.", "The hull is built from a list of measured and predicted phases of these elements, in the same method. Most of those were relaxed by a learned potential and then loosely by DFT, which in a few left the potential's cell as it was.", "Without spin–orbit coupling, which lowers free atoms of Tl, Pb, Bi and Po, the cohesive energy is too high.", "A label such as F1 counts that element's sites, in the structure's order.", "The formation energy is relative to bcc Li, hcp Tl, hcp Mg and F₂ molecules.", "Our list of phases has no other structure of this formula, so none was compared.", "The gap of a halide in r²SCAN is typically 25 to 35% too narrow, by our tests."], "values": {"formation_energy_eV_per_atom": -2.866, "energy_above_hull_meV_per_atom": 31, "cohesive_energy_eV_per_atom": 4.05, "band_gap_eV": 4.09, "gap_is_direct": false, "least_direct_gap_eV": 4.23, "density_g_per_cm3": 5.26, "volume_Å3_per_atom": 12.25, "magnetic_order": "none", "formation_energy_with_spin_orbit_eV_per_atom": -2.852, "band_gap_with_spin_orbit_eV": 4.06, "least_direct_gap_with_spin_orbit_eV": 4.21, "dimensions_of_bonding": 3, "is_polar": true, "nearest_neighbours_Å": {"Mg–F": 1.98, "Li–F": 2.05, "Tl–F": 2.16}, "neighbours": {"Li": "6 F (4 at 2.05 and 2 at 2.08 Å) [LiF₆ octahedron, angles 75 to 100°]", "Tl": "6 F (2 at 2.16, 2 at 2.17 and 2 at 2.18 Å) [TlF₆ octahedron, angles 76 to 101°]", "Mg": "6 F (2 at 1.98, 2 at 1.99 and 2 at 2.00 Å) [MgF₆ octahedron, angles 77 to 99°]", "F1": "1 Mg at 1.98 Å, 1 Li at 2.05 Å and 1 Tl at 2.16 Å", "F2": "1 Mg at 2.00 Å, 1 Li at 2.05 Å and 1 Tl at 2.18 Å", "F3": "1 Mg at 1.99 Å, 1 Li at 2.08 Å and 1 Tl at 2.17 Å"}, "shortest_distances_of_other_pairs_Å": {"Li–Mg": 3.17, "Li–Tl": 3.18, "Tl–Mg": 3.19}, "lowest_mixture_of_other_formulas": [{"formula": "LiTlF4", "space_group": "I4_1/a", "share_of_atoms": 0.667, "formation_energy_eV_per_atom": -2.429, "structure_is_from": "OQMD"}, {"formula": "MgF2", "space_group": "P4_2/mnm", "share_of_atoms": 0.333, "formation_energy_eV_per_atom": -3.835, "structure_is_from": "the Materials Project"}], "energy_above_that_mixture_meV_per_atom": 31}, "structure": {"cell": {"a": 4.806, "c": 9.547}, "sites": [["Li", "2a", 0, 0, 0], ["Tl", "2a", 0, 0, 0.3331], ["Mg", "2a", 0, 0, 0.6675], ["F", "4c", 0.1827, 0.1827, 0.8296], ["F", "4c", 0.1985, 0.1985, 0.5126], ["F", "4c", 0.207, 0.207, 0.16]], "relaxed_in": "r²SCAN", "before_relaxation": {"source": "a calculated one from the Alexandria database", "space_group": "P4_2nm", "cell": {"a": 4.889, "c": 9.71}, "sites": [["Li", "2a", 0, 0, 0], ["Tl", "2a", 0, 0, 0.3327], ["Mg", "2a", 0, 0, 0.6671], ["F", "4c", 0.1828, 0.1828, 0.8286], ["F", "4c", 0.1967, 0.1967, 0.5121], ["F", "4c", 0.2068, 0.2068, 0.1607]]}}, "notes_on_the_results": {"notes": ["Through its 6 F, Li shares edges with 1 Tl and 1 Mg, and corners with 4 Tl and 4 Mg. Through its 6 F, Tl shares edges with 1 Li and 1 Mg, and corners with 4 Li and 4 Mg. Through its 6 F, Mg shares edges with 1 Li and 1 Tl, and corners with 4 Li and 4 Tl.", "No moments survive from a start with parallel spins.", "The band gap is indirect, from R to Γ. The least direct gap lies at Γ."]}, "run_times": {"relaxation_and_ground_state": ["The learned potential PET-MAD, first guess at the structure, which DFT may not use (18 atoms): 21 s on 4 vCPUs (Intel Xeon).", "Our DFT code, r²SCAN single point, 3 runs (18 atoms): from 6 s (32 k-points) to 12 s (192 k-points) on 4 vCPUs (AMD EPYC), summing to 28 s.", "Our DFT code, r²SCAN relaxation (18 atoms, 75 k-points, 5 steps): 11 s on 4 vCPUs (AMD EPYC).", "Our DFT code, r²SCAN single point with band energies, 2 runs (18 atoms, 75 k-points): 10 s (bands at 15 k-points) and 15 s (bands at 46 k-points) on 4 vCPUs (AMD EPYC).", "Our DFT code, r²SCAN+SOC single point with band energies (18 atoms, 32 k-points, bands at 12 k-points): 8 s on 16 vCPUs (AMD EPYC).", "Together these used 7.8 vCPU-minutes."]}}